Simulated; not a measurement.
{"material": "amorphous La₀.₆Ga₀.₄O₁.₅ on monolayer WS₂", "family": "amorphous insulators on monolayer channels", "design": {"channel": "WS2", "host": "La", "guest": "Ga", "share": 0.4, "nitrogen": 0}, "what": "one periodic stack of amorphous La₀.₆Ga₀.₄O₁.₅ and monolayer WS₂, with two interfaces", "formula": "Ga18La26W12H8O70S24", "method": "A stack is periodic, with one perfect trigonal prismatic sheet of 12 formula units between the two faces of a film of the insulator. The film was melted and quenched alone by the learned potential PET-MAD, with every mass set to 25 u, and four hydrogens on each face, which extra anions balance (two H₂O in an oxide). Restraints kept it within 21 Å, the anions apart, and each hydrogen on an anion near its face. That potential, with D3's dispersion, laid the sheet on the film and set the stack's height. Then r²SCAN+rVV10 relaxed its atoms for up to about eight steps at Γ, and r²SCAN at one other k-point lined up the sheet and the film's middle by the potentials at their atoms. The insulator's edges are medians over 6 cells of the glass alone, which PET-MAD quenched and r²SCAN relaxed. They are from PBE0 with 1/ε∞ of exact exchange, in one snapshot of PET-MAD's zero-point and 300 K vibrations. The sheet is cut from the 2H crystal, as r²SCAN+rVV10 relaxes that. Its edges are the free sheet's in HSE06, each moved as spin–orbit coupling moves r²SCAN's. The code is our DFT code, but for the crystal, the spin–orbit shifts and the glass's ε∞, which are VASP's.", "check_against_measurements": {"summary": "This method failed its check, against 20 barriers for holes by photoemission on MoS₂ and WS₂ of one or more layers. A change of insulator was 1.31 eV off (root mean square), where 0.5 was allowed and predicting no change gives 1.28. The values were 1.0 eV off, and the worst, one each of TiO₂ and ZnO, 2.5 eV. Three changes of channel on silica were 0.95 eV off, against 0.57. Six conduction edges by internal photoemission were from 0.4 eV too low to 1.4 eV too high. These figures are from before hydrogen was tethered to the anions in the melt. The channel's gap, which the barrier for electrons subtracts, is unchecked, as are the density, the permittivity and the bonds.", "properties": {}}, "caveats": ["The barriers rest on the dipoles of the film's faces, which the potential and the assumed amount of hydrogen set, and the standard errors leave that out. The potential feels no long-range field, and nothing keeps a film unpolarised. So a stack's barriers are for the film's middle, between faces whose own can differ by 2 eV. An insulator that is grown on a sheet may meet it quite differently, and its screening of the sheet's gap isn't included.", "A stack has a gap if r²SCAN gives it over 0.3 eV at its one k-point. The others are averaged in, and the mean is unsound if they are the majority.", "By our own rule, a cell is partly crystallised if its cations' strongest Bragg peak is over half a perfect crystal's. Glassy ones have 0.15 to 0.4 of it, and some lie between.", "The hybrid's gaps of these glasses can miss those of real films by about 2 eV either way. Silica's is 9.9 eV against a measured 8.9 (Afanas'ev and Stesmans, 2000).", "The quick quench leaves defects in some films, such as molecules of water, or silicon with under four anions."], "this_stack": {"electron_barrier_ev": 2.221, "hole_barrier_ev": 1.049, "r2scan_gap_at_one_k_point_ev": 1.758}, "mean_of_all_stacks": {"electron_barrier_ev": 2.59, "hole_barrier_ev": 0.679, "percent_with_a_gap": 100.0}, "partly_crystallised": false, "strongest_bragg_peak_of_the_cations": 0.216, "closest_pair_across_without_hydrogen": {"atoms": "S–O", "angstrom": 2.96}, "hydrogens_on_no_anion": 0, "oxygens_with_two_or_more_hydrogens": 0, "quench_ps": 15.6, "structure_from_learned_potential": {"lattice_angstrom": [[10.97, 0.0, 0.0], [-5.485, 9.5, 0.0], [0.0, 0.0, 25.473]], "sites_fractional": [["W", 0.1557, 0.6596, 0.0575], ["S", 0.8193, 0.3257, 0.9955], ["S", 0.8209, 0.3269, 0.1187], ["W", 0.3209, 0.9921, 0.0577], ["S", 0.9899, 0.6606, 0.9973], ["S", 0.9872, 0.658, 0.1183], ["W", 0.1535, 0.1591, 0.0571], ["S", 0.821, 0.827, 0.9972], ["S", 0.8201, 0.8257, 0.1196], ["W", 0.321, 0.492, 0.0569], ["S", 0.9856, 0.1587, 0.9966], ["S", 0.9878, 0.1603, 0.1186], ["W", 0.4872, 0.8258, 0.058], ["S", 0.1546, 0.4932, 0.9957], ["S", 0.1527, 0.4894, 0.1169], ["W", 0.4872, 0.3269, 0.0569], ["S", 0.1542, 0.9911, 0.9964], ["S", 0.1545, 0.9939, 0.119], ["W", 0.6541, 0.6594, 0.0578], ["S", 0.3199, 0.3252, 0.9956], ["S", 0.3196, 0.325, 0.1181], ["W", 0.8201, 0.9925, 0.0584], ["S", 0.4881, 0.6601, 0.9964], ["S", 0.4865, 0.6578, 0.119], ["W", 0.6544, 0.1597, 0.0576], ["S", 0.3214, 0.8262, 0.9963], ["S", 0.3205, 0.8261, 0.1192], ["W", 0.82, 0.4918, 0.0571], ["S", 0.4869, 0.1587, 0.9963], ["S", 0.4872, 0.162, 0.1181], ["W", 0.9871, 0.8263, 0.0583], ["S", 0.6539, 0.4937, 0.9955], ["S", 0.6544, 0.4926, 0.1182], ["W", 0.9854, 0.3253, 0.0567], ["S", 0.654, 0.9921, 0.9968], ["S", 0.6536, 0.9932, 0.1195], ["Ga", 0.6446, 0.4672, 0.2612], ["O", 0.9918, 0.2358, 0.5251], ["Ga", 0.3615, 0.5326, 0.6677], ["Ga", 0.1632, 0.9648, 0.3626], ["O", 0.2123, 0.3652, 0.7925], ["O", 0.9578, 0.7578, 0.5296], ["Ga", 0.9249, 0.7444, 0.2886], ["O", 0.487, 0.4238, 0.2211], ["O", 0.8028, 0.8028, 0.7976], ["O", 0.7626, 0.772, 0.4173], ["La", 0.4551, 0.9803, 0.4223], ["O", 0.5137, 0.9196, 0.3387], ["La", 0.7589, 0.9468, 0.4717], ["La", 0.6771, 0.1457, 0.2927], ["O", 0.7367, 0.6609, 0.2748], ["La", 0.682, 0.8351, 0.3306], ["O", 0.3908, 0.0443, 0.5002], ["O", 0.4252, 0.3139, 0.4294], ["La", 0.2543, 0.1726, 0.6336], ["O", 0.9876, 0.9045, 0.327], ["La", 0.3682, 0.5147, 0.276], ["O", 0.0143, 0.0347, 0.8914], ["O", 0.5159, 0.7694, 0.2538], ["La", 0.9309, 0.6803, 0.4162], ["O", 0.2071, 0.5906, 0.3203], ["La", 0.8323, 0.2884, 0.4197], ["O", 0.4236, 0.8254, 0.821], ["O", 0.9965, 0.5133, 0.4431], ["O", 0.043, 0.8966, 0.6337], ["O", 0.3388, 0.3676, 0.6954], ["O", 0.9885, 0.1307, 0.6516], ["La", 0.341, 0.1895, 0.2454], ["La", 0.0171, 0.1929, 0.8289], ["O", 0.7482, 0.3809, 0.2503], ["La", 0.9912, 0.4901, 0.2702], ["La", 0.6917, 0.5894, 0.8283], ["O", 0.9539, 0.6246, 0.3302], ["Ga", 0.4795, 0.4946, 0.5601], ["Ga", 0.3103, 0.102, 0.7842], ["O", 0.6697, 0.1096, 0.4802], ["O", 0.2275, 0.4958, 0.6194], ["O", 0.3646, 0.5182, 0.5117], ["O", 0.6188, 0.251, 0.6899], ["Ga", 0.3935, 0.7022, 0.5131], ["O", 0.483, 0.5856, 0.807], ["O", 0.0426, 0.4142, 0.8556], ["La", 0.0837, 0.8734, 0.8591], ["O", 0.0605, 0.7598, 0.2391], ["O", 0.0728, 0.6803, 0.8107], ["O", 0.148, 0.0611, 0.5489], ["O", 0.7134, 0.4787, 0.4101], ["O", 0.4669, 0.0407, 0.2307], ["O", 0.316, 0.063, 0.714], ["O", 0.5736, 0.9829, 0.7], ["O", 0.8167, 0.0635, 0.3977], ["La", 0.2354, 0.5922, 0.8006], ["O", 0.614, 0.5224, 0.7271], ["Ga", 0.9146, 0.1548, 0.5886], ["O", 0.3002, 0.0297, 0.3126], ["O", 0.5223, 0.5974, 0.6237], ["O", 0.794, 0.6082, 0.6217], ["O", 0.1206, 0.0565, 0.7907], ["O", 0.9368, 0.7015, 0.7169], ["O", 0.3143, 0.9934, 0.8359], ["O", 0.4638, 0.6084, 0.3573], ["O", 0.9392, 0.3574, 0.6223], ["O", 0.5046, 0.7854, 0.4547], ["O", 0.7961, 0.43, 0.5325], ["La", 0.5993, 0.8323, 0.7682], ["O", 0.4248, 0.3135, 0.572], ["La", 0.2139, 0.2275, 0.4735], ["O", 0.4416, 0.8267, 0.5661], ["O", 0.0352, 0.4841, 0.7243], ["La", 0.5907, 0.1949, 0.5496], ["Ga", 0.6748, 0.6259, 0.6681], ["La", 0.322, 0.8245, 0.2829], ["O", 0.7751, 0.436, 0.7829], ["Ga", 0.9763, 0.9144, 0.5674], ["Ga", 0.3878, 0.4197, 0.7661], ["La", 0.0186, 0.1628, 0.3396], ["O", 0.6072, 0.1917, 0.378], ["O", 0.0944, 0.6578, 0.6185], ["Ga", 0.0893, 0.5068, 0.6546], ["Ga", 0.7945, 0.59, 0.5475], ["O", 0.1281, 0.3416, 0.4146], ["La", 0.0318, 0.4675, 0.5358], ["O", 0.2276, 0.6046, 0.2245], ["O", 0.7276, 0.1127, 0.6047], ["O", 0.4564, 0.2961, 0.7867], ["La", 0.2203, 0.5767, 0.4056], ["O", 0.1969, 0.8325, 0.3959], ["La", 0.6112, 0.8755, 0.6234], ["La", 0.8226, 0.2139, 0.695], ["O", 0.8505, 0.0794, 0.7605], ["Ga", 0.9509, 0.5743, 0.7599], ["Ga", 0.4672, 0.0641, 0.6826], ["Ga", 0.9782, 0.7098, 0.6479], ["Ga", 0.5546, 0.3261, 0.3804], ["Ga", 0.6143, 0.3587, 0.7414], ["O", 0.9064, 0.3105, 0.3307], ["O", 0.7221, 0.8053, 0.6875], ["La", 0.2422, 0.8764, 0.5536], ["O", 0.6461, 0.6058, 0.5249], ["O", 0.2201, 0.6807, 0.5001], ["O", 0.3881, 0.6617, 0.7172], ["O", 0.8605, 0.6791, 0.8938], ["La", 0.5514, 0.569, 0.4329], ["La", 0.951, 0.9422, 0.7231], ["O", 0.4022, 0.0525, 0.6151], ["O", 0.2022, 0.2717, 0.2767], ["O", 0.8053, 0.0397, 0.286], ["O", 0.8301, 0.9478, 0.5656], ["O", 0.1253, 0.0698, 0.4083], ["O", 0.5125, 0.3534, 0.3138], ["H", 0.4978, 0.0354, 0.1957], ["H", 0.2392, 0.6147, 0.187], ["H", 0.0454, 0.7697, 0.2025], ["H", 0.5527, 0.7843, 0.2186], ["H", 0.9863, 0.4469, 0.8727], ["H", 0.854, 0.6302, 0.9259], ["H", 0.9715, 0.0255, 0.9253], ["H", 0.3914, 0.8948, 0.8278]]}, "structure_after_r2scan": {"lattice_angstrom": [[10.97, 0.0, 0.0], [-5.485, 9.5, 0.0], [0.0, 0.0, 25.473]], "sites_fractional": [["W", 0.19, 0.6492, 0.058], ["S", 0.8566, 0.3172, 0.996], ["S", 0.8553, 0.3164, 0.1194], ["W", 0.3563, 0.9832, 0.0567], ["S", 0.0239, 0.6492, 0.9967], ["S", 0.0215, 0.6486, 0.1193], ["W", 0.1883, 0.1495, 0.0564], ["S", 0.8552, 0.8159, 0.9969], ["S", 0.8556, 0.8162, 0.1196], ["W", 0.3559, 0.4826, 0.0576], ["S", 0.0217, 0.1517, 0.9961], ["S", 0.0235, 0.1501, 0.1193], ["W", 0.5231, 0.816, 0.0572], ["S", 0.1895, 0.4832, 0.996], ["S", 0.1902, 0.482, 0.1195], ["W", 0.5223, 0.3164, 0.0574], ["S", 0.1884, 0.9817, 0.9952], ["S", 0.1907, 0.9847, 0.1184], ["W", 0.6884, 0.6489, 0.058], ["S", 0.3559, 0.3167, 0.9953], ["S", 0.3542, 0.3143, 0.1185], ["W", 0.8562, 0.9837, 0.0579], ["S", 0.5226, 0.649, 0.9958], ["S", 0.522, 0.6492, 0.1196], ["W", 0.6898, 0.1497, 0.0571], ["S", 0.3557, 0.8153, 0.9957], ["S", 0.3579, 0.8186, 0.1187], ["W", 0.8547, 0.4826, 0.0577], ["S", 0.5231, 0.1501, 0.9953], ["S", 0.5238, 0.1503, 0.118], ["W", 0.0225, 0.816, 0.0576], ["S", 0.6881, 0.4827, 0.9961], ["S", 0.6878, 0.4823, 0.1196], ["W", 0.0229, 0.317, 0.058], ["S", 0.69, 0.9827, 0.9957], ["S", 0.689, 0.9831, 0.1192], ["Ga", 0.6293, 0.4931, 0.2599], ["O", 0.99, 0.2319, 0.5265], ["Ga", 0.3581, 0.5212, 0.6701], ["Ga", 0.1408, 0.9948, 0.3695], ["O", 0.2161, 0.358, 0.7993], ["O", 0.9532, 0.7566, 0.528], ["Ga", 0.9139, 0.7845, 0.2864], ["O", 0.4708, 0.453, 0.2205], ["O", 0.8234, 0.7897, 0.8003], ["O", 0.7605, 0.7896, 0.4169], ["La", 0.4595, 0.9852, 0.4264], ["O", 0.4844, 0.9331, 0.3373], ["La", 0.7841, 0.9806, 0.4681], ["La", 0.6487, 0.1619, 0.2934], ["O", 0.7236, 0.6862, 0.2751], ["La", 0.6628, 0.8557, 0.3292], ["O", 0.3905, 0.043, 0.5033], ["O", 0.4048, 0.3342, 0.4267], ["La", 0.2531, 0.1679, 0.6337], ["O", 0.97, 0.9398, 0.3278], ["La", 0.3493, 0.5514, 0.2736], ["O", 0.9909, 0.0083, 0.8934], ["O", 0.5028, 0.7911, 0.2503], ["La", 0.925, 0.7009, 0.4148], ["O", 0.186, 0.6051, 0.3218], ["La", 0.808, 0.313, 0.421], ["O", 0.4187, 0.8087, 0.8239], ["O", 0.9865, 0.5364, 0.4426], ["O", 0.0403, 0.8873, 0.6316], ["O", 0.3357, 0.3565, 0.6989], ["O", 0.9744, 0.1171, 0.6538], ["La", 0.3185, 0.2184, 0.2506], ["La", 0.0111, 0.1776, 0.8296], ["O", 0.7317, 0.4063, 0.246], ["La", 0.9685, 0.5077, 0.271], ["La", 0.6959, 0.5712, 0.8256], ["O", 0.9629, 0.6727, 0.3241], ["Ga", 0.4738, 0.4926, 0.56], ["Ga", 0.3064, 0.0922, 0.7844], ["O", 0.6744, 0.1271, 0.4829], ["O", 0.2242, 0.4749, 0.6209], ["O", 0.3599, 0.5206, 0.5122], ["O", 0.6097, 0.2353, 0.6863], ["Ga", 0.3933, 0.7067, 0.516], ["O", 0.4932, 0.576, 0.8087], ["O", 0.0284, 0.3935, 0.857], ["La", 0.0618, 0.8529, 0.8503], ["O", 0.0475, 0.8199, 0.2339], ["O", 0.0567, 0.6524, 0.8108], ["O", 0.1426, 0.0626, 0.5497], ["O", 0.7033, 0.4903, 0.4069], ["O", 0.4241, 0.0547, 0.235], ["O", 0.3107, 0.0512, 0.7146], ["O", 0.5649, 0.9663, 0.7011], ["O", 0.7744, 0.0695, 0.3909], ["La", 0.2271, 0.5778, 0.8024], ["O", 0.6167, 0.5122, 0.7263], ["Ga", 0.9092, 0.1553, 0.5903], ["O", 0.2747, 0.0709, 0.3191], ["O", 0.5183, 0.5897, 0.6253], ["O", 0.7907, 0.601, 0.6202], ["O", 0.118, 0.0536, 0.7888], ["O", 0.9417, 0.6935, 0.7149], ["O", 0.2982, 0.9757, 0.8355], ["O", 0.447, 0.6288, 0.3581], ["O", 0.9332, 0.3429, 0.6196], ["O", 0.5187, 0.8026, 0.4624], ["O", 0.792, 0.4269, 0.5302], ["La", 0.5945, 0.819, 0.7685], ["O", 0.4178, 0.3109, 0.5722], ["La", 0.2027, 0.2403, 0.4784], ["O", 0.4202, 0.8077, 0.5751], ["O", 0.033, 0.4686, 0.7217], ["La", 0.5877, 0.1946, 0.554], ["Ga", 0.6722, 0.6163, 0.6675], ["La", 0.2748, 0.8489, 0.2938], ["O", 0.7711, 0.4128, 0.7773], ["Ga", 0.971, 0.9128, 0.5664], ["Ga", 0.3862, 0.4099, 0.7691], ["La", 0.9911, 0.1842, 0.339], ["O", 0.581, 0.2012, 0.3806], ["O", 0.0858, 0.6405, 0.6144], ["Ga", 0.0841, 0.4909, 0.6514], ["Ga", 0.7909, 0.5877, 0.5453], ["O", 0.0933, 0.3472, 0.4204], ["La", 0.0259, 0.4659, 0.5313], ["O", 0.1966, 0.6375, 0.2241], ["O", 0.7183, 0.1041, 0.6067], ["O", 0.4564, 0.285, 0.7871], ["La", 0.2091, 0.5811, 0.4062], ["O", 0.1881, 0.8616, 0.3936], ["La", 0.6126, 0.867, 0.6216], ["La", 0.8148, 0.2025, 0.6967], ["O", 0.8426, 0.0645, 0.7626], ["Ga", 0.9458, 0.5573, 0.7554], ["Ga", 0.4582, 0.0466, 0.6821], ["Ga", 0.9759, 0.6997, 0.6453], ["Ga", 0.5341, 0.3394, 0.3799], ["Ga", 0.6059, 0.3429, 0.7379], ["O", 0.8796, 0.3293, 0.3309], ["O", 0.7174, 0.794, 0.6896], ["La", 0.2347, 0.8726, 0.554], ["O", 0.6398, 0.6, 0.5246], ["O", 0.2222, 0.6853, 0.4972], ["O", 0.3819, 0.6429, 0.7223], ["O", 0.8599, 0.651, 0.8965], ["La", 0.5492, 0.5912, 0.4332], ["La", 0.951, 0.9361, 0.7198], ["O", 0.391, 0.045, 0.6159], ["O", 0.1792, 0.3062, 0.277], ["O", 0.7808, 0.0618, 0.2816], ["O", 0.8244, 0.9449, 0.5647], ["O", 0.0757, 0.0677, 0.4199], ["O", 0.5029, 0.3706, 0.312], ["H", 0.4446, 0.0345, 0.2004], ["H", 0.2176, 0.672, 0.1887], ["H", 0.0283, 0.844, 0.1995], ["H", 0.5627, 0.8405, 0.2208], ["H", 0.9626, 0.4253, 0.8639], ["H", 0.8856, 0.585, 0.9104], ["H", 0.9073, 0.9552, 0.9149], ["H", 0.385, 0.8765, 0.8293]]}, "definitions": "The barrier for holes is the channel's valence edge less the insulator's, and that for electrons is the insulator's conduction edge less the channel's. By our own rule, the glass's valence edge passes over one filled level for every 20 anions, which in oxides usually puts it 0.2 to 0.7 eV under the highest, and with nitrogen can put it further. Its conduction edge passes over up to as many empty levels that are spread over fewer than ten atoms.", "run_times": ["r²SCAN and HSE06 on the channel in our DFT code, 2 runs (3 to 12 atoms): 22 to 28 s each on 16 vCPUs (AMD EPYC, Intel Xeon).", "melt, quench and vibrations of the glass with PET-MAD, 6 runs (100 atoms): 925 to 2,149 s each on 4 vCPUs (AMD EPYC, Intel Xeon).", "r²SCAN relaxation of the glass in our DFT code, 6 runs (100 atoms): 144 to 600 s each on 16 vCPUs (AMD EPYC).", "levels of the glass in our DFT code, once with HSE06 and twice with dielectric-dependent PBE0, 6 runs (100 atoms): 343 to 1,923 s each on 16 vCPUs (AMD EPYC, Intel Xeon).", "melt and quench of the film with PET-MAD, 16 runs (122 atoms): 1,922 to 2,741 s each on 4 vCPUs (AMD EPYC).", "relaxation of the sheet on the film with PET-MAD and D3, 16 runs (158 atoms): 393 to 560 s each on 4 vCPUs (AMD EPYC).", "r²SCAN+rVV10 relaxation of the stack in our DFT code, 16 runs (158 atoms): 78 to 249 s each on 16 vCPUs (AMD EPYC, Intel Xeon)."]}